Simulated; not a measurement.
{"material": "amorphous Al₀.₅La₀.₅O₀.₉₁N₀.₃₉ on GaN", "family": "amorphous insulators on GaN and silicon carbide", "design": {"channel": "GaN", "host": "Al", "guest": "La", "share": 0.5, "nitrogen": 0.3}, "what": "one cell of amorphous Al₀.₅La₀.₅O₀.₉₁N₀.₃₉", "formula": "Al23La23N18O42", "method": "Quenched from the melt with the learned potential PET-MAD, which also gave the vibrations, and relaxed with its cell in r²SCAN (our DFT code). The gap with vibrations is from one snapshot, so its difference from the gap at rest is noisy. A gap is at Γ. It passes over one filled level for every 20 anions, and up to as many empty ones that are spread over fewer than ten atoms. The optical permittivity is from r²SCAN in VASP.", "check_against_measurements": {"summary": "Barriers for holes were compared with 18 photoemission values from three groups, mostly of simple oxides on GaN. A change of insulator within one group's values was 0.63 eV off, against 1.03 eV for predicting no change, but among the metal oxides alone it was hardly better than predicting no change. Barriers for electrons failed the same check (1.6 eV off, no better than no change), and oxynitrides, the interface's own dipole and the other properties are unchecked.", "properties": {"barrier for holes": {"bar": "missed, with an error in a change of 0.63 eV, where 0.5 was allowed and predicting no change gives 1.03", "least_change_taken_as_resolved": "0.65 eV"}}, "failed": {"barrier for electrons": "an error in a change of 1.63 eV, against a bar of 0.50 and 1.60 for predicting no change"}}, "known_limit": "Against 12 measured cases on GaN and SiC, ten of this method's conduction edges were within about 0.8 eV, as often high as low. MgO's was about 3 eV too low, and that of an oxide of Al and Ti 1.5 eV too high. So a change in the barrier for electrons between insulators was no better than predicting none.", "caveats": ["By our own rule, a cell is partly crystallised if its cations' strongest Bragg peak is over half a perfect crystal's. Glassy ones have 0.15 to 0.4 of it, and some lie between.", "The hybrid's gaps of these glasses can miss those of real films by about 2 eV either way. Silica's is 9.9 eV against a measured 8.9 (Afanas'ev and Stesmans, 2000), and MgO's barriers on GaN are 2.3 eV for holes and 0.1 for electrons, against a measured 1.2 and 2.8 (Supardan and colleagues, 2019)."], "quench_ps": 13.8, "partly_crystallised": false, "density_g_cm3": 4.853, "optical_permittivity_zz": 4.073, "gap_ev": {"r2scan": 2.75, "hse06": 3.517, "dielectric_dependent_pbe0": 4.206, "dielectric_dependent_pbe0_with_vibrations": 3.901}, "cations": {"Al": {"anions_around": 4.043, "median_bond_angstrom": 1.807}, "La": {"anions_around": 6.435, "median_bond_angstrom": 2.547}}, "largest_force_left_ev_angstrom": 0.053, "structure_from_learned_potential": {"lattice_angstrom": [[11.74, 0.0, 0.0], [0.0, 11.74, 0.0], [0.0, 0.0, 11.74]], "sites_fractional": [["Al", 0.4965, 0.2846, 0.1753], ["O", 0.8135, 0.1906, 0.4122], ["O", 0.987, 0.4612, 0.9852], ["Al", 0.141, 0.9629, 0.7372], ["La", 0.3161, 0.2072, 0.6367], ["O", 0.0924, 0.9694, 0.3867], ["N", 0.3797, 0.7655, 0.8557], ["La", 0.1155, 0.9146, 0.1737], ["O", 0.6789, 0.8375, 0.4734], ["O", 0.5057, 0.5666, 0.2841], ["O", 0.0126, 0.2894, 0.5829], ["O", 0.7496, 0.7309, 0.1895], ["O", 0.22, 0.1902, 0.4558], ["N", 0.9126, 0.4783, 0.7471], ["La", 0.7014, 0.5403, 0.6906], ["Al", 0.9982, 0.8058, 0.9262], ["La", 0.9197, 0.365, 0.1654], ["O", 0.0003, 0.9175, 0.7969], ["Al", 0.214, 0.6863, 0.3335], ["Al", 0.4582, 0.6748, 0.7496], ["O", 0.0637, 0.2971, 0.2882], ["Al", 0.2626, 0.5236, 0.7003], ["Al", 0.2777, 0.7401, 0.5691], ["La", 0.4304, 0.3779, 0.9257], ["La", 0.0135, 0.6435, 0.6725], ["O", 0.9726, 0.4952, 0.5073], ["O", 0.2426, 0.5434, 0.2969], ["La", 0.6689, 0.347, 0.394], ["N", 0.8276, 0.2032, 0.0261], ["O", 0.586, 0.5365, 0.5312], ["N", 0.4264, 0.197, 0.0622], ["O", 0.5574, 0.3898, 0.0809], ["Al", 0.0133, 0.1758, 0.6861], ["Al", 0.6238, 0.8207, 0.1664], ["N", 0.4251, 0.7685, 0.6262], ["La", 0.3724, 0.0792, 0.9129], ["O", 0.555, 0.9555, 0.9133], ["N", 0.6046, 0.2052, 0.256], ["N", 0.1258, 0.7777, 0.0058], ["La", 0.0182, 0.1539, 0.4194], ["Al", 0.9003, 0.5453, 0.8933], ["O", 0.2943, 0.9726, 0.2536], ["Al", 0.3643, 0.8535, 0.1987], ["Al", 0.7836, 0.7967, 0.5694], ["La", 0.7359, 0.793, 0.884], ["La", 0.64, 0.041, 0.3681], ["O", 0.3245, 0.2512, 0.8305], ["Al", 0.4612, 0.4659, 0.5817], ["N", 0.9152, 0.6957, 0.8611], ["O", 0.7563, 0.5151, 0.9369], ["La", 0.2377, 0.2483, 0.1619], ["Al", 0.4812, 0.8323, 0.9564], ["Al", 0.3396, 0.8685, 0.7287], ["O", 0.0791, 0.7206, 0.3921], ["Al", 0.2583, 0.816, 0.9433], ["O", 0.6049, 0.6865, 0.7863], ["N", 0.2336, 0.3942, 0.0256], ["O", 0.0045, 0.5429, 0.215], ["O", 0.3886, 0.3499, 0.2594], ["O", 0.2498, 0.753, 0.2045], ["N", 0.7666, 0.8744, 0.7043], ["O", 0.2214, 0.3856, 0.6529], ["N", 0.1496, 0.112, 0.7075], ["N", 0.6447, 0.1256, 0.5804], ["N", 0.9083, 0.0859, 0.6173], ["O", 0.5002, 0.3226, 0.5951], ["N", 0.2042, 0.8581, 0.6396], ["O", 0.1632, 0.5534, 0.8084], ["O", 0.3103, 0.7572, 0.423], ["La", 0.1576, 0.4147, 0.4596], ["N", 0.7752, 0.4613, 0.2689], ["La", 0.6478, 0.1156, 0.0667], ["La", 0.6505, 0.5484, 0.13], ["La", 0.1274, 0.3633, 0.8533], ["O", 0.3632, 0.8779, 0.0469], ["La", 0.8861, 0.6077, 0.3492], ["La", 0.9683, 0.0881, 0.9615], ["O", 0.3955, 0.0113, 0.7146], ["O", 0.9658, 0.2289, 0.8212], ["O", 0.4796, 0.976, 0.4612], ["O", 0.3662, 0.472, 0.467], ["O", 0.6033, 0.2708, 0.8114], ["O", 0.5008, 0.8232, 0.2501], ["O", 0.2319, 0.937, 0.8572], ["Al", 0.8322, 0.8625, 0.1694], ["Al", 0.0078, 0.8515, 0.4132], ["O", 0.1132, 0.094, 0.0879], ["N", 0.7043, 0.9533, 0.1722], ["La", 0.2904, 0.9893, 0.4509], ["N", 0.7635, 0.3297, 0.6151], ["Al", 0.9, 0.9452, 0.674], ["O", 0.9308, 0.8558, 0.2808], ["Al", 0.9108, 0.398, 0.6116], ["Al", 0.7917, 0.1743, 0.5631], ["La", 0.1462, 0.57, 0.0815], ["Al", 0.6172, 0.2575, 0.6608], ["N", 0.4174, 0.5252, 0.7234], ["O", 0.5794, 0.7537, 0.0371], ["O", 0.8112, 0.6515, 0.5727], ["O", 0.206, 0.6093, 0.5873], ["Al", 0.3847, 0.4867, 0.3182], ["La", 0.5758, 0.9542, 0.647], ["O", 0.9299, 0.8489, 0.5437], ["La", 0.5205, 0.7161, 0.435], ["La", 0.7883, 0.3201, 0.8679], ["O", 0.9088, 0.8837, 0.0333]]}, "structure_after_r2scan": {"lattice_angstrom": [[11.884, 0.149, 0.27], [0.149, 11.902, -0.014], [0.27, -0.014, 11.474]], "sites_fractional": [["Al", 0.4935, 0.2928, 0.1693], ["O", 0.8083, 0.17, 0.4111], ["O", 0.959, 0.4474, 0.9612], ["Al", 0.1416, 0.9708, 0.7436], ["La", 0.3329, 0.1964, 0.6294], ["O", 0.0835, 0.9615, 0.3829], ["N", 0.3851, 0.7672, 0.853], ["La", 0.1096, 0.9022, 0.1691], ["O", 0.6628, 0.8501, 0.4877], ["O", 0.4974, 0.5719, 0.274], ["O", 0.0177, 0.2877, 0.5793], ["O", 0.7412, 0.7326, 0.1934], ["O", 0.2182, 0.1831, 0.456], ["N", 0.9034, 0.4888, 0.7273], ["La", 0.698, 0.5361, 0.6849], ["Al", 0.0036, 0.8027, 0.9223], ["La", 0.9511, 0.3647, 0.1514], ["O", 0.0017, 0.9223, 0.7987], ["Al", 0.2118, 0.682, 0.3374], ["Al", 0.4633, 0.6803, 0.7408], ["O", 0.0679, 0.2948, 0.303], ["Al", 0.2773, 0.5172, 0.7195], ["Al", 0.2757, 0.7417, 0.5804], ["La", 0.4428, 0.3806, 0.9069], ["La", 0.9976, 0.649, 0.6405], ["O", 0.9772, 0.491, 0.4923], ["O", 0.2391, 0.5417, 0.2973], ["La", 0.6829, 0.3484, 0.3825], ["N", 0.8247, 0.2008, 0.0269], ["O", 0.5921, 0.5278, 0.5124], ["N", 0.4367, 0.1987, 0.0578], ["O", 0.5523, 0.4001, 0.0734], ["Al", 0.0173, 0.1764, 0.6851], ["Al", 0.6179, 0.8257, 0.1708], ["N", 0.4238, 0.7759, 0.6204], ["La", 0.361, 0.0799, 0.9255], ["O", 0.5493, 0.957, 0.9093], ["N", 0.5983, 0.2146, 0.2556], ["N", 0.1277, 0.7656, 0.0014], ["La", 0.0107, 0.1451, 0.4126], ["Al", 0.8977, 0.5521, 0.8757], ["O", 0.2862, 0.9718, 0.2502], ["Al", 0.3594, 0.8514, 0.2005], ["Al", 0.775, 0.8041, 0.5713], ["La", 0.7411, 0.7768, 0.8848], ["La", 0.6253, 0.054, 0.3812], ["O", 0.3401, 0.2491, 0.827], ["Al", 0.4679, 0.4626, 0.5713], ["N", 0.9306, 0.697, 0.8468], ["O", 0.7489, 0.5513, 0.9192], ["La", 0.2347, 0.2248, 0.182], ["Al", 0.481, 0.8339, 0.9541], ["Al", 0.3385, 0.8752, 0.7303], ["O", 0.0765, 0.7159, 0.4028], ["Al", 0.2602, 0.8113, 0.9434], ["O", 0.6081, 0.6983, 0.7661], ["N", 0.1588, 0.35, 0.0584], ["O", 0.0121, 0.549, 0.1932], ["O", 0.3772, 0.3573, 0.2485], ["O", 0.2507, 0.7505, 0.2069], ["N", 0.7688, 0.8792, 0.7132], ["O", 0.2308, 0.3882, 0.6581], ["N", 0.1513, 0.1219, 0.7306], ["N", 0.6535, 0.125, 0.6107], ["N", 0.919, 0.0845, 0.6164], ["O", 0.5062, 0.3199, 0.5858], ["N", 0.2092, 0.8728, 0.6364], ["O", 0.2382, 0.5056, 0.8705], ["O", 0.307, 0.7422, 0.4288], ["La", 0.1636, 0.3971, 0.4614], ["N", 0.7823, 0.4644, 0.2553], ["La", 0.6462, 0.1138, 0.0703], ["La", 0.6516, 0.552, 0.1249], ["La", 0.1341, 0.3379, 0.8574], ["O", 0.3593, 0.8757, 0.0473], ["La", 0.8875, 0.6072, 0.3342], ["La", 0.9677, 0.0871, 0.9617], ["O", 0.3933, 0.0151, 0.7263], ["O", 0.9583, 0.2332, 0.8178], ["O", 0.4578, 0.0383, 0.4828], ["O", 0.3676, 0.4731, 0.4655], ["O", 0.6107, 0.3211, 0.8032], ["O", 0.4925, 0.8303, 0.259], ["O", 0.2292, 0.9323, 0.8609], ["Al", 0.8263, 0.8599, 0.1737], ["Al", 0.002, 0.8463, 0.4122], ["O", 0.1045, 0.0813, 0.0989], ["N", 0.6996, 0.9533, 0.18], ["La", 0.282, 0.9841, 0.4505], ["N", 0.7699, 0.328, 0.6007], ["Al", 0.9021, 0.9452, 0.6774], ["O", 0.9249, 0.8416, 0.2826], ["Al", 0.9125, 0.3965, 0.5992], ["Al", 0.7954, 0.1678, 0.5685], ["La", 0.1664, 0.5587, 0.074], ["Al", 0.6249, 0.2694, 0.6581], ["N", 0.4331, 0.5302, 0.7146], ["O", 0.5768, 0.7592, 0.0394], ["O", 0.8027, 0.66, 0.5571], ["O", 0.2057, 0.6211, 0.6351], ["Al", 0.3814, 0.4902, 0.3135], ["La", 0.5785, 0.9577, 0.6706], ["O", 0.9241, 0.848, 0.546], ["La", 0.5212, 0.7098, 0.4373], ["La", 0.7963, 0.3299, 0.8785], ["O", 0.9097, 0.8776, 0.0356]]}, "run_times": ["r²SCAN and HSE06 on the channel's crystal in our DFT code (4 atoms): 11 s on 16 vCPUs (Intel Xeon).", "melt, quench and vibrations of the glass with PET-MAD, 6 runs (106 atoms): 1,598 to 2,016 s each on 4 vCPUs (AMD EPYC).", "r²SCAN relaxation of the glass in our DFT code, 6 runs (106 atoms): 234 to 486 s each on 16 vCPUs (AMD EPYC).", "levels of the glass in our DFT code, once with HSE06 and twice with dielectric-dependent PBE0, 6 runs (106 atoms): 245 to 659 s each on 16 vCPUs (AMD EPYC, Intel Xeon).", "melt and quench of the insulator on the channel with PET-MAD, 10 runs (291 atoms): 1,149 to 1,602 s each on 16 vCPUs (AMD EPYC).", "r²SCAN relaxation of the stack in our DFT code, 10 runs (381 atoms): 429 to 1,952 s each on 16 vCPUs (AMD EPYC, Intel Xeon)."]}